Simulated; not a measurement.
{"formula": "SrNbO3", "space_group": "Cmcm", "property": "relaxed structure and formation energy", "method": {"name": "r²SCAN", "program": "dft", "known_error": "On oxides and halides in our tests, it missed measured formation enthalpies by 0.07 eV per atom and volumes by 1% on average. Its competing phases and elements may have used any of our builds. Put on one zero, their energies agreed within 0.13 meV per atom in nine of ten, but about one magnetic run in fifty ended in another state."}, "notes": ["A learned potential took the relaxation's first steps, and DFT finished it. No distortion of lower symmetry was looked for, except any that an order of spins or orbitals brings, so the crystal may be unstable against one.", "The hull is built from a list of measured and predicted phases of these elements, in the same method. Most of those were relaxed by a learned potential and then loosely by DFT, which in a few left the potential's cell as it was.", "In our tests the cohesive energies of 22 transition metals missed by 0.4 eV per atom on average, and a compound carries its elements' errors in proportion.", "The states at the Fermi level are averaged over about 0.1 eV.", "A label such as O1 counts that element's sites, in the structure's order.", "The formation energy is relative to fcc Sr (ferromagnetic in r²SCAN, unlike the real metal; the moments lower that metal by about 8 meV per Sr atom), bcc Nb and O₂ molecules."], "structure": {"cell": {"a": 3.959, "b": 16.748, "c": 4.104}, "sites": [["Sr", "4c", 0, 0.1702, 0.25], ["Nb", "4c", 0, 0.4368, 0.25], ["O", "4c", 0, 0.3155, 0.25], ["O", "4c", 0, 0.5679, 0.25], ["O", "4c", 0, 0.9328, 0.25]], "relaxed_in": "r²SCAN", "before_relaxation": {"source": "a calculated one from the Alexandria database", "space_group": "Cmcm", "cell": {"a": 4.023, "b": 16.837, "c": 4.169}, "sites": [["Sr", "4c", 0, 0.1694, 0.25], ["Nb", "4c", 0, 0.436, 0.25], ["O", "4c", 0, 0.3144, 0.25], ["O", "4c", 0, 0.5682, 0.25], ["O", "4c", 0, 0.9321, 0.25]]}}, "values": {"formation_energy_eV_per_atom": -3.006, "energy_above_hull_meV_per_atom": 89, "cohesive_energy_eV_per_atom": 6.36, "band_gap_eV": 0.0, "states_at_fermi_level_per_eV_per_atom": 0.21, "unenhanced_sommerfeld_coefficient_mJ_per_K2_per_mol_of_atoms": 0.49, "density_g_per_cm3": 5.58, "volume_Å3_per_atom": 13.6, "magnetic_order": "none", "dimensions_of_bonding": 3, "is_polar": false, "nearest_neighbours_Å": {"Nb–O": 1.98, "Sr–O": 2.43}, "neighbours": {"Sr": "9 O at 2.43 to 2.86 Å", "Nb": "6 O at 1.98 to 2.20 Å [NbO₆ octahedron, uneven bonds]", "O1": "1 Nb at 2.03 Å and 5 Sr (1 at 2.43 and 4 at 2.86 Å)", "O2": "3 Nb (2 at 2.05 and 1 at 2.20 Å) and 2 Sr at 2.62 Å", "O3": "2 Nb at 1.98 Å (176° apart) and 2 Sr at 2.68 Å"}, "shortest_distances_of_other_pairs_Å": {"Nb–Nb": 2.95, "Sr–Nb": 3.37, "Sr–Sr": 3.91}, "lowest_mixture_of_other_formulas": [{"formula": "Sr7Nb6O21", "space_group": "R-3", "share_of_atoms": 0.486, "formation_energy_eV_per_atom": -3.182, "structure_is_from": "the Materials Project"}, {"formula": "SrNb2O4", "space_group": "Pbcm", "share_of_atoms": 0.3, "formation_energy_eV_per_atom": -2.891, "structure_is_from": "the Materials Project"}, {"formula": "Sr4Nb2O9", "space_group": "P6_3/m", "share_of_atoms": 0.214, "formation_energy_eV_per_atom": -3.182, "structure_is_from": "the Materials Project"}], "energy_above_that_mixture_meV_per_atom": 89}, "measured": ["Measured on SrNbO3 (Pnma): volume 13.07 Å³/atom (diffraction)."], "notes_on_the_results": {"notes": ["Through its 9 O, Sr shares faces with 4 Sr and 4 Nb, edges with 4 Sr, and corners with 4 Sr and 3 Nb. Through its 6 O, Nb shares faces with 4 Sr, edges with 2 Nb, and corners with 3 Sr and 4 Nb (Nb–O–Nb 176°).", "Another structure of this formula, a measured one (COD 1521114) in space group Pnma, lies 89 meV per atom below the crystal. That structure has a formation energy of −3.095 eV per atom and 13.1 Å³ per atom, and is listed with 20 atoms in its primitive cell. On its own mesh of k-points, that structure's gap is zero in r²SCAN.", "No lower state came from starting with parallel or opposed spins. The first, coarse run had moments, which died in the relaxation."]}, "run_times": {"relaxation_and_ground_state": ["The learned potential PET-MAD, first guess at the structure, which DFT may not use (10 atoms): 10 s on 4 vCPUs (AMD EPYC).", "r²SCAN single point, 9 runs (10 atoms): from 9 s (160 k-points, light settings) to 30 s (630 k-points) on 4 vCPUs (Intel Xeon), summing to 2.4 min.", "r²SCAN single point, 5 runs (20 atoms, spin-polarised, light settings): from 9 s to 19 s (both of those: 80 k-points) on 16 vCPUs (Intel Xeon), summing to 74 s.", "r²SCAN relaxation, 3 runs (10 atoms): from 12 s (320 k-points, spin-polarised, 5 steps) to 54 s (630 k-points, 7 steps) on 16 vCPUs, summing to 82 s.", "r²SCAN single point with band energies (10 atoms, 320 k-points, bands at 292 k-points): 6 s on 16 vCPUs (Intel Xeon).", "Together these used 53 vCPU-minutes."]}}